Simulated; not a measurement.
{"formula": "YNi6Pt6", "space_group": "Immm", "property": "Bader charges", "method": {"name": "r²SCAN, with Bader's analysis of the density", "program": "our DFT code", "known_error": "In our tests on over 100 crystals, our DFT code's and VASP's mean charges of an element differed by 0.01 e in the median, and by about 0.3 e at most, in perchlorates, where our DFT code's match a calculation with all the electrons."}, "notes": ["Sites are numbered by element in the order of the structure's list, and are given only where an element's atoms differ by 0.05 e or more.", "A Bader charge is not an oxidation state: in a salt it's usually smaller, and in an alloy it also counts how the atoms share the space.", "Our own script averages the atoms' charges, and gives any maximum of the density on a bond between two like atoms of a non-metal or metalloid to those atoms.", "Electrons between the atoms, as in an electride, count as an atom's unless the density has a maximum there.", "The values leave out spin–orbit coupling.", "The remaining notes are on the crystal's structure and ground state.", "r²SCAN can give a metal moments that are too large, or that the real one lacks, and can choose the wrong order."], "structure": {"cell": {"a": 4.922, "b": 8.551, "c": 8.722}, "sites": [["Y", "2a", 0, 0, 0], ["Ni", "4j", 0.5, 0, 0.2365], ["Ni", "8k", 0.25, 0.25, 0.25], ["Pt", "4g", 0, 0.3424, 0], ["Pt", "4h", 0, 0.3029, 0.5], ["Pt", "4i", 0, 0, 0.3425]], "relaxed_in": "r²SCAN", "starting_structure": "a calculated one from the Alexandria database"}, "values": {"mean_charges_e": {"Y": 1.88, "Ni": 0.27, "Pt": -0.58}, "charges_of_unlike_sites_e": {"Pt1": -0.48, "Pt2": -0.69, "Pt3": -0.57}, "mean_basin_volumes_Å3": {"Y": 13.2, "Ni": 10.4, "Pt": 18.0}}, "ground_state": {"method": "r²SCAN", "program": "our DFT code", "energy_above_hull_meV_per_atom": 46, "magnetic_order": "ferromagnetic"}, "run_times": {"this_property": ["Our DFT code, r²SCAN single point with Bader charges (13 atoms, 600 k-points, spin-polarised): 3.8 min on 32 vCPUs (Intel Xeon)."]}}